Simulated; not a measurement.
{"formula": "BaSb2B2O7", "space_group": "R32", "property": "relaxed structure and formation energy", "method": {"name": "r²SCAN", "program": "dft", "known_error": "On oxides and halides in our tests, it missed measured formation enthalpies by 0.07 eV per atom and volumes by 1% on average. Its competing phases and elements may have used any of our builds. Put on one zero, their energies agreed within 0.13 meV per atom in nine of ten, but about one magnetic run in fifty ended in another state."}, "notes": ["A learned potential took the relaxation's first steps, and DFT finished it. No distortion of lower symmetry was looked for, except any that an order of spins or orbitals brings, so the crystal may be unstable against one.", "The values with spin–orbit coupling rest on a further run, with no atom moved. All the others leave it out.", "The hull is built from a list of measured and predicted phases of these elements, in the same method. Most of those were relaxed by a learned potential and then loosely by DFT, which in a few left the potential's cell as it was.", "A label such as O1 counts that element's sites, in the structure's order.", "The formation energy is relative to bcc Ba, rhombohedral Sb, α-rhombohedral B and O₂ molecules.", "Our list of phases has no other structure of this formula, so none was compared.", "The gap in r²SCAN is typically 20 to 30% too narrow, by our tests."], "values": {"formation_energy_eV_per_atom": -2.273, "energy_above_hull_meV_per_atom": 8, "cohesive_energy_eV_per_atom": 5.56, "band_gap_eV": 2.96, "gap_is_direct": false, "least_direct_gap_eV": 3.47, "density_g_per_cm3": 5.16, "volume_Å3_per_atom": 13.8, "magnetic_order": "none", "formation_energy_with_spin_orbit_eV_per_atom": -2.268, "band_gap_with_spin_orbit_eV": 2.95, "least_direct_gap_with_spin_orbit_eV": 3.35, "dimensions_of_bonding": 3, "is_polar": false, "nearest_neighbours_Å": {"B–O": 1.46, "Sb–O": 1.95, "Ba–O": 2.82}, "neighbours": {"Ba": "12 O (6 at 2.82 and 6 at 3.27 Å)", "Sb": "3 O at 1.95 Å [SbO₃ trigonal pyramid]", "B": "4 O (1 at 1.46 and 3 at 1.49 Å)", "O1": "2 B at 1.46 Å (180° apart)", "O2": "1 B at 1.49 Å, 1 Sb at 1.95 Å (B–O–Sb 120°) and 2 Ba at 2.82 and 3.27 Å"}, "shortest_distances_of_other_pairs_Å": {"Sb–Sb": 3.49}, "lowest_mixture_of_other_formulas": [{"formula": "BaSbO(BO3)", "space_group": "Pnma", "share_of_atoms": 0.389, "formation_energy_eV_per_atom": -2.456, "structure_is_by_analogy": true}, {"formula": "BaB4O7", "space_group": "Pnma", "share_of_atoms": 0.333, "formation_energy_eV_per_atom": -2.807, "structure_is_from": "the Materials Project"}, {"formula": "Sb2O3", "space_group": "Fd-3m", "share_of_atoms": 0.278, "formation_energy_eV_per_atom": -1.406, "structure_is_from": "the Materials Project"}], "energy_above_that_mixture_meV_per_atom": 8}, "structure": {"cell": {"a": 5.102, "c": 22.035}, "sites": [["Ba", "3a", 0, 0, 0], ["Sb", "6c", 0, 0, 0.209], ["B", "6c", 0, 0, 0.4337], ["O", "3b", 0, 0, 0.5], ["O", "18f", 0.0282, 0.5672, 0.0749]], "relaxed_in": "r²SCAN", "before_relaxation": {"source": "a calculated one, made by putting other elements into a structure from the Materials Project or the Crystallography Open Database and relaxing it with the learned potential PET-OMat", "space_group": "R32", "cell": {"a": 5.117, "c": 22.669}, "sites": [["Ba", "3a", 0, 0, 0], ["Sb", "6c", 0, 0, 0.2082], ["B", "6c", 0, 0, 0.4351], ["O", "3b", 0, 0, 0.5], ["O", "18f", 0.0307, 0.5853, 0.0767]]}}, "notes_on_the_results": {"notes": ["Through its 12 O, Ba shares edges with 6 Ba, 6 Sb and 6 B. Through its 3 O, Sb shares edges with 3 Ba, and corners with 3 B. Through its 4 O, B shares edges with 3 Ba, and corners with 3 Sb and 1 B (B–O–B 180°).", "No moments survive from a start with parallel spins.", "The band gap is indirect, from Γ to a point near k = (0.34, 0.34, 0). The least direct gap lies at a point near k = (0, 0, 0.2). Here k is in the reciprocal axes of the conventional cell."]}, "run_times": {"relaxation_and_ground_state": ["The learned potential PET-MAD, first guess at the structure, which DFT may not use (12 atoms): 13 s on 4 vCPUs (AMD EPYC).", "r²SCAN single point, 3 runs (12 atoms): from 11 s (49 k-points) to 24 s (256 k-points) on 4 vCPUs, summing to 47 s.", "r²SCAN relaxation (12 atoms, 64 k-points, 7 steps): 6 s on 4 vCPUs (AMD EPYC 9R45).", "r²SCAN single point with band energies, 3 runs (12 atoms, 64 k-points): from 6 s (bands at 22 k-points) to 9 s (bands at 50 k-points) on 4 vCPUs, summing to 22 s.", "r²SCAN+SOC single point with band energies (12 atoms, 49 k-points, bands at 12 k-points): 38 s on 4 vCPUs (AMD EPYC).", "Together these used 8.4 vCPU-minutes."]}}